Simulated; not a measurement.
{"material": "amorphous SiO₂/largely crystalline HfO₂ with an oxide layer of 50% Be and 50% Mg", "family": "dipole layers between amorphous silica and largely crystalline hafnia", "design": {"dopant": "Mg", "codopant": "Be", "share": 50}, "added_cations_1e14_per_cm2": {"Be": 3.63, "Mg": 3.63}, "method": "Learned potentials made this structure. NEP89 quenched the two films, and PET-MAD relaxed them, and then, with every mass set to 25 u, melted the middle of the stack at 5000 K, held it at 3200 K for 4.5 ps, cooled it to 1400 K in 9 ps and then to 100 K, and relaxed it. r²SCAN at 500 eV (PAW, Γ point, dipole correction) then relaxed it for up to 12 steps, towards 0.12 eV/Å. Atoms tagged 0 stayed where the potentials put them, and those tagged 2 moved as one body. The undoped stacks' and crystalline oxides' values were calculated beforehand in the DFT code, with the same PAW files. A threshold shift is the vacuum step of a blank, which is the same stack with a layer of HfO₂, less this stack's.", "check_against_measurements": "This method missed its check: for six elements, differences between mean shifts were 0.32 V off, where 0.25 was allowed and predicting no change gives 0.44. That supports a large change's direction, and not its size. The other quantities are unchecked. No measured shift was compared for Be.", "limits": "There is no silicon channel, gate metal or fixed charge, and the layer was put at the interface by hand. The potentials have no explicit long-range electrostatics. PET-MAD's energies favour large dipoles more than r²SCAN's do, so it probably exaggerates differences between layers. The slab's free faces can set its gap. The melt's height is fixed by an assumed volume for each oxide, which the added thickness mostly repeats.", "note": "This is one small glass. Its step scatters from glass to glass by 0.6 to 1.2 V, depending on the layer, so only the mean of many is a prediction. A state's shares are as the DFT code divides it among the atoms, and another division would give other shares.", "zero_of_the_shifts": "The blank only adds HfO₂ to HfO₂, which should shift nothing, yet its vacuum step lies 0.26 ± 0.05 V from that of the stack with no layer, for an unknown cause. So the zero of these shifts is unsure by about that much, and those from the blank were mostly more negative than the measured ones. This layer's mean shift is negative from the blank and positive from the stack with no layer, so the calculation doesn't show which way it moves a threshold.", "threshold_shift_of_all_cells_V": {"mean": -0.134, "standard_error": 0.073, "cells": 125, "mean_from_the_stack_with_no_layer": 0.137}, "r2SCAN": {"vacuum_step_hafnia_less_silica_eV": -1.403, "slab_gap_eV": 4.326, "highest_filled_state_shares": {"O": 0.95, "Si": 0.02, "Hf": 0.02, "Be": 0.01, "Mg": 0.01}, "lowest_empty_state_shares": {"O": 0.4, "Si": 0.0, "Hf": 0.59, "Be": 0.0, "Mg": 0.01}, "threshold_shift_V": -0.147, "largest_force_left_eV_per_angstrom": 0.089, "dopants": {"Be": {"effective_coordination_number": 2.91, "oxygen_bond_angstrom": 1.549, "share_of_its_oxygens_on_Si": 0.44, "share_of_its_oxygens_on_Hf": 0.44}, "Mg": {"effective_coordination_number": 3.65, "oxygen_bond_angstrom": 1.977, "share_of_its_oxygens_on_Si": 0.29, "share_of_its_oxygens_on_Hf": 0.86}}, "Si_O_Si_bridges": 42, "oxygens_on_one_Si": 13, "O_O_bonds": 0}, "structure_from_the_learned_potentials": {"cell_angstrom": [10.5, 10.5, 28.0], "elements": "O O Si O O O O O O O Si O O O Si Si O O Si Si O O Si Si O O Si O Si Si O Si Si Si Si Si O Si Si O Si O Si O O O O O Si O O O O O O Si O O O O O O O Si O O Si O O O O O Hf O O Hf O O O O O Hf Hf Hf O Hf O O O O Hf O O O Hf O O Hf Hf O O O O O O O Hf O O O Hf Hf Hf O O O O O O O O Hf O O O Hf Hf Hf O Hf O Hf O O Hf O O O O Hf Hf Hf O O O Be O Be O Mg Mg Mg O O O Be O Be Mg O", "tags": "0101110100101101000010010111110001110000000001010000111101111101111110002112122122111122222122111122112112122111211221212211211212222112112212211111111111111111", "positions_angstrom": [[8.918, 8.432, 8.422], [1.662, 8.87, 12.2], [9.775, 1.052, 7.188], [7.823, 10.048, 10.187], [10.26, 8.735, 10.461], [5.554, 0.684, 11.098], [4.837, 8.443, 8.02], [5.077, 5.424, 15.274], [6.283, 1.078, 8.636], [0.777, 1.049, 6.601], [8.499, 7.436, 12.621], [5.702, 6.305, 5.592], [0.586, 0.532, 11.168], [4.996, 6.674, 10.045], [7.134, 6.383, 6.464], [1.568, 10.499, 12.312], [3.78, 4.45, 5.337], [2.109, 9.531, 5.476], [1.842, 8.138, 6.318], [5.511, 2.351, 7.99], [9.498, 10.295, 15.454], [2.535, 3.349, 7.291], [4.111, 5.93, 5.988], [8.806, 3.36, 10.431], [6.579, 3.515, 7.768], [9.993, 8.066, 16.907], [0.47, 1.517, 9.934], [3.503, 5.554, 11.883], [0.615, 10.342, 15.212], [8.711, 8.701, 9.994], [4.159, 5.885, 7.612], [8.142, 3.76, 7.49], [2.794, 3.078, 8.86], [1.481, 1.136, 17.773], [2.097, 5.23, 11.135], [0.692, 7.847, 11.418], [8.94, 2.442, 6.889], [2.239, 0.499, 6.174], [9.228, 8.556, 6.832], [8.087, 7.658, 6.062], [5.133, 6.892, 8.455], [8.111, 5.044, 6.465], [3.501, 2.99, 6.026], [4.367, 2.756, 9.059], [4.866, 2.257, 6.516], [10.319, 2.858, 10.506], [2.849, 6.98, 5.669], [5.933, 4.664, 11.636], [3.508, 9.333, 8.35], [3.264, 0.193, 7.456], [6.653, 6.576, 8.006], [2.259, 8.384, 7.887], [8.041, 7.602, 11.038], [1.477, 6.674, 10.656], [1.091, 4.592, 12.214], [4.217, 10.265, 11.296], [0.204, 7.961, 6.374], [2.369, 4.332, 9.803], [7.662, 2.173, 10.623], [5.643, 6.874, 12.763], [4.555, 9.005, 12.155], [0.923, 0.397, 13.713], [8.663, 4.085, 9.001], [6.851, 0.835, 10.142], [3.563, 9.802, 9.872], [8.553, 4.233, 11.751], [5.036, 5.981, 11.522], [1.915, 1.81, 9.317], [10.146, 7.15, 12.492], [9.102, 10.183, 6.579], [2.8, 1.732, 5.244], [9.939, 0.973, 8.808], [10.312, 8.004, 22.33], [5.531, 9.039, 14.596], [6.847, 5.484, 17.247], [6.811, 2.756, 22.332], [10.246, 5.569, 17.208], [1.564, 4.05, 22.704], [3.311, 1.281, 20.942], [5.095, 10.394, 19.066], [10.31, 9.256, 20.746], [3.311, 2.755, 22.33], [7.477, 9.696, 15.109], [10.302, 9.134, 18.656], [1.542, 8.005, 18.433], [4.935, 1.094, 17.18], [8.562, 1.61, 22.756], [3.311, 6.532, 20.944], [6.812, 6.531, 20.944], [8.56, 9.299, 22.704], [8.562, 5.419, 21.231], [8.069, 8.737, 13.45], [10.312, 6.534, 20.94], [1.56, 1.608, 22.754], [3.148, 3.685, 18.672], [3.112, 1.818, 17.806], [4.947, 2.143, 15.369], [10.267, 4.162, 18.611], [3.312, 8.005, 22.331], [5.061, 1.609, 22.756], [1.613, 5.006, 19.156], [1.866, 10.497, 19.02], [10.311, 1.282, 20.944], [4.899, 5.096, 19.029], [8.402, 10.434, 19.128], [5.062, 6.859, 22.756], [4.799, 6.114, 17.143], [6.81, 9.254, 20.748], [10.31, 4.006, 20.75], [6.847, 3.399, 13.684], [8.526, 6.712, 17.485], [6.819, 9.205, 18.548], [6.813, 8.004, 22.331], [7.35, 8.24, 16.671], [8.243, 6.116, 13.562], [5.057, 4.05, 22.705], [8.558, 4.051, 22.706], [3.271, 7.375, 16.581], [6.812, 1.282, 20.944], [5.433, 2.712, 18.265], [8.564, 6.858, 22.756], [5.061, 0.169, 21.231], [8.539, 2.971, 18.055], [3.79, 9.959, 16.887], [3.311, 4.005, 20.746], [10.118, 4.986, 13.493], [6.878, 4.005, 18.643], [1.56, 0.169, 21.229], [8.556, 5.28, 19.165], [5.061, 5.419, 21.232], [5.061, 9.299, 22.704], [8.56, 0.17, 21.231], [6.811, 4.004, 20.748], [0.766, 5.94, 14.813], [3.392, 8.909, 18.536], [1.559, 9.3, 22.702], [10.414, 0.445, 17.838], [5.152, 7.821, 18.419], [3.312, 9.254, 20.747], [10.312, 2.755, 22.332], [1.176, 7.079, 16.369], [1.56, 5.42, 21.232], [1.56, 6.859, 22.756], [6.836, 0.228, 16.999], [3.054, 0.62, 12.079], [5.392, 8.355, 13.184], [7.402, 1.221, 14.521], [8.209, 2.575, 14.169], [1.048, 2.658, 18.31], [3.625, 8.903, 15.293], [6.424, 5.471, 13.948], [8.636, 1.102, 17.505], [9.464, 3.366, 14.343], [3.314, 4.63, 16.962], [1.473, 8.904, 15.332], [7.073, 3.877, 12.18], [1.499, 0.901, 16.123], [6.175, 2.167, 14.447], [4.015, 3.844, 15.341], [8.515, 7.935, 19.012]]}, "structure_after_r2SCAN": {"cell_angstrom": [10.5, 10.5, 28.0], "elements": "O O Si O O O O O O O Si O O O Si Si O O Si Si O O Si Si O O Si O Si Si O Si Si Si Si Si O Si Si O Si O Si O O O O O Si O O O O O O Si O O O O O O O Si O O Si O O O O O Hf O O Hf O O O O O Hf Hf Hf O Hf O O O O Hf O O O Hf O O Hf Hf O O O O O O O Hf O O O Hf Hf Hf O O O O O O O O Hf O O O Hf Hf Hf O Hf O Hf O O Hf O O O O Hf Hf Hf O O O Be O Be O Mg Mg Mg O O O Be O Be Mg O", "tags": "0101110100101101000010010111110001110000000001010000111101111101111110002112122122111122222122111122112112122111211221212211211212222112112212211111111111111111", "positions_angstrom": [[8.918, 8.432, 8.422], [1.695, 8.847, 12.164], [9.775, 1.052, 7.188], [7.814, 10.017, 10.191], [10.261, 8.716, 10.458], [5.572, 0.684, 11.096], [4.837, 8.443, 8.02], [5.084, 5.364, 15.213], [6.283, 1.078, 8.636], [0.777, 1.049, 6.601], [8.53, 7.389, 12.59], [5.702, 6.305, 5.592], [0.614, 0.5, 11.142], [5.006, 6.666, 10.038], [7.134, 6.383, 6.464], [1.599, 10.473, 12.285], [3.78, 4.45, 5.337], [2.109, 9.531, 5.476], [1.842, 8.138, 6.318], [5.511, 2.351, 7.99], [9.541, 10.212, 15.406], [2.535, 3.349, 7.291], [4.111, 5.93, 5.988], [8.823, 3.346, 10.418], [6.579, 3.515, 7.768], [10.03, 8.001, 16.846], [0.483, 1.507, 9.926], [3.524, 5.551, 11.873], [0.656, 10.272, 15.169], [8.712, 8.676, 9.993], [4.159, 5.885, 7.612], [8.142, 3.76, 7.49], [2.794, 3.078, 8.86], [1.523, 1.067, 17.72], [2.126, 5.227, 11.116], [0.712, 7.828, 11.396], [8.94, 2.442, 6.889], [2.239, 0.499, 6.174], [9.228, 8.556, 6.832], [8.087, 7.658, 6.062], [5.133, 6.892, 8.455], [8.111, 5.044, 6.465], [3.501, 2.99, 6.026], [4.367, 2.756, 9.059], [4.866, 2.257, 6.516], [10.332, 2.842, 10.508], [2.849, 6.98, 5.669], [5.941, 4.629, 11.608], [3.508, 9.333, 8.35], [3.264, 0.193, 7.456], [6.653, 6.576, 8.006], [2.259, 8.384, 7.887], [8.064, 7.543, 11.009], [1.503, 6.666, 10.627], [1.126, 4.56, 12.179], [4.243, 10.252, 11.288], [0.204, 7.961, 6.374], [2.385, 4.339, 9.784], [7.695, 2.146, 10.608], [5.693, 6.847, 12.735], [4.605, 8.988, 12.13], [0.952, 0.364, 13.683], [8.663, 4.085, 9.001], [6.863, 0.819, 10.133], [3.564, 9.803, 9.872], [8.562, 4.227, 11.729], [5.058, 5.958, 11.505], [1.925, 1.805, 9.308], [10.178, 7.113, 12.466], [9.102, 10.183, 6.579], [2.8, 1.732, 5.244], [9.939, 0.973, 8.808], [10.353, 7.924, 22.262], [5.578, 8.986, 14.564], [6.889, 5.421, 17.171], [6.852, 2.677, 22.264], [10.29, 5.509, 17.153], [1.605, 3.97, 22.636], [3.352, 1.201, 20.875], [5.134, 10.323, 19.0], [10.351, 9.176, 20.678], [3.352, 2.675, 22.262], [7.523, 9.649, 15.07], [10.333, 9.068, 18.587], [1.578, 7.949, 18.38], [4.973, 1.033, 17.115], [8.603, 1.531, 22.688], [3.352, 6.452, 20.876], [6.854, 6.451, 20.876], [8.601, 9.22, 22.636], [8.603, 5.339, 21.164], [8.1, 8.698, 13.395], [10.353, 6.454, 20.872], [1.601, 1.529, 22.686], [3.172, 3.613, 18.61], [3.156, 1.747, 17.758], [4.988, 2.088, 15.31], [10.307, 4.092, 18.546], [3.353, 7.925, 22.263], [5.102, 1.529, 22.688], [1.649, 4.941, 19.089], [1.91, 10.433, 18.959], [10.352, 1.203, 20.876], [4.937, 5.022, 18.961], [8.44, 10.365, 19.06], [5.103, 6.779, 22.688], [4.833, 6.038, 17.086], [6.852, 9.175, 20.68], [10.352, 3.926, 20.682], [6.882, 3.357, 13.646], [8.568, 6.649, 17.424], [6.854, 9.132, 18.487], [6.854, 7.924, 22.263], [7.405, 8.18, 16.611], [8.28, 6.078, 13.547], [5.098, 3.97, 22.637], [8.599, 3.971, 22.638], [3.305, 7.306, 16.54], [6.853, 1.202, 20.876], [5.496, 2.633, 18.201], [8.605, 6.779, 22.688], [5.102, 0.089, 21.163], [8.574, 2.912, 17.988], [3.816, 9.902, 16.825], [3.352, 3.925, 20.678], [10.155, 4.946, 13.454], [6.92, 3.946, 18.571], [1.601, 0.09, 21.161], [8.598, 5.217, 19.094], [5.102, 5.34, 21.164], [5.102, 9.219, 22.636], [8.601, 0.09, 21.163], [6.852, 3.924, 20.68], [0.822, 5.874, 14.766], [3.439, 8.843, 18.47], [1.6, 9.22, 22.634], [10.45, 0.384, 17.791], [5.198, 7.753, 18.357], [3.353, 9.174, 20.679], [10.353, 2.675, 22.264], [1.213, 7.011, 16.329], [1.602, 5.34, 21.164], [1.601, 6.779, 22.688], [6.868, 0.16, 16.941], [3.084, 0.602, 12.082], [5.452, 8.331, 13.149], [7.457, 1.191, 14.493], [8.244, 2.545, 14.132], [1.089, 2.591, 18.254], [3.654, 8.833, 15.244], [6.458, 5.43, 13.922], [8.667, 1.045, 17.458], [9.505, 3.329, 14.302], [3.347, 4.55, 16.902], [1.504, 8.836, 15.281], [7.09, 3.849, 12.151], [1.532, 0.833, 16.077], [6.221, 2.116, 14.403], [4.017, 3.776, 15.258], [8.551, 7.864, 18.955]]}, "run_times": ["melt and quench of 2 cells with the learned potential PET-MAD, 64 runs (160 atoms): 2,148 to 7,943 s each on 4 vCPUs (AMD EPYC, Intel Xeon).", "r²SCAN relaxation, 126 runs (160 atoms): 101 to 791 s each on 16 vCPUs (AMD EPYC, Intel Xeon).", "HSE06 single point, 4 runs (160 atoms): 426 to 880 s each on 16 vCPUs (AMD EPYC, Intel Xeon)."]}